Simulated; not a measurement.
{"formula": "Ta6Mo5Ga", "space_group": "Immm", "property": "relaxed structure and formation energy", "method": {"name": "r²SCAN", "program": "dft", "known_error": "On alloys and other crystals with few anions or none in our tests, it missed measured formation enthalpies by 0.05 eV per atom and volumes by 1.5% on average. Its competing phases and elements may have used any of our builds. Put on one zero, their energies agreed within 0.13 meV per atom in nine of ten, but about one magnetic run in fifty ended in another state."}, "notes": ["A learned potential took the relaxation's first steps, and DFT finished it. No distortion of lower symmetry was looked for, except any that an order of spins or orbitals brings, so the crystal may be unstable against one.", "The values with spin–orbit coupling rest on a further run, with no atom moved. All the others leave it out.", "The hull is built from a list of measured and predicted phases of these elements, in the same method. Most of those were relaxed by a learned potential and then loosely by DFT, which in a few left the potential's cell as it was.", "In our tests the cohesive energies of 22 transition metals missed by 0.4 eV per atom on average, and a compound carries its elements' errors in proportion.", "The states at the Fermi level are averaged over about 0.1 eV.", "A label such as Ta1 counts that element's sites, in the structure's order.", "The formation energy is relative to bcc Ta, bcc Mo and α-Ga.", "Our list of phases has no other structure of this formula, so none was compared."], "structure": {"cell": {"a": 4.529, "b": 6.458, "c": 13.648}, "sites": [["Ta", "4g", 0, 0.2408, 0], ["Ta", "8l", 0, 0.2534, 0.3315], ["Mo", "2b", 0, 0.5, 0.5], ["Mo", "4i", 0, 0, 0.1682], ["Mo", "4j", 0.5, 0, 0.3397], ["Ga", "2c", 0.5, 0.5, 0]], "relaxed_in": "r²SCAN", "before_relaxation": {"source": "a calculated one from the Alexandria database", "space_group": "Immm", "cell": {"a": 4.556, "b": 6.498, "c": 13.708}, "sites": [["Ta", "4g", 0, 0.2407, 0], ["Ta", "8l", 0, 0.2533, 0.3315], ["Mo", "2b", 0, 0.5, 0.5], ["Mo", "4i", 0, 0, 0.1684], ["Mo", "4j", 0.5, 0, 0.3393], ["Ga", "2c", 0.5, 0.5, 0]]}}, "values": {"formation_energy_eV_per_atom": -0.199, "energy_above_hull_meV_per_atom": 34, "cohesive_energy_eV_per_atom": 6.76, "band_gap_eV": 0.0, "states_at_fermi_level_per_eV_per_atom": 0.57, "unenhanced_sommerfeld_coefficient_mJ_per_K2_per_mol_of_atoms": 1.35, "density_g_per_cm3": 13.6, "volume_Å3_per_atom": 16.63, "magnetic_order": "none", "formation_energy_with_spin_orbit_eV_per_atom": -0.207, "band_gap_with_spin_orbit_eV": 0.0, "states_at_fermi_level_with_spin_orbit_per_eV_per_atom": 0.57, "dimensions_of_bonding": 3, "is_polar": false, "nearest_neighbours_Å": {"Ta–Mo": 2.75, "Ta–Ga": 2.82}, "neighbours": {"Ta1": "6 Mo (4 at 2.75 and 2 at 2.77 Å), 2 Ga at 2.82 Å and 6 Ta (1 at 3.11, 4 at 3.23 and 1 at 3.35 Å)", "Ta2": "7 Mo at 2.76 to 2.83 Å, 1 Ga at 2.82 Å and 6 Ta at 3.18 to 3.27 Å", "Mo1": "8 Ta (4 at 2.75 and 4 at 2.80 Å), 4 Mo at 3.22 Å and 2 Ga at 3.23 Å", "Mo2": "8 Ta (2 at 2.76 and 6 at 2.77 Å) and 6 Mo (2 at 3.22, 2 at 3.23 and 2 at 3.26 Å)", "Mo3": "8 Ta (2 at 2.75, 4 at 2.80 and 2 at 2.83 Å), 2 Ga at 3.15 Å and 4 Mo (2 at 3.23 and 2 at 3.26 Å)", "Ga": "8 Ta at 2.82 Å and 6 Mo (4 at 3.15 and 2 at 3.23 Å)"}, "lowest_mixture_of_other_formulas": [{"formula": "TaMo", "space_group": "Pm-3m", "share_of_atoms": 0.583, "formation_energy_eV_per_atom": -0.199, "structure_is_from": "OQMD"}, {"formula": "Ta3Ga2", "space_group": "P4/mbm", "share_of_atoms": 0.208, "formation_energy_eV_per_atom": -0.364, "structure_is_from": "the Materials Project"}, {"formula": "Ta2Mo3", "space_group": "I4/mmm", "share_of_atoms": 0.208, "formation_energy_eV_per_atom": -0.199, "structure_is_from": "Alexandria"}], "energy_above_that_mixture_meV_per_atom": 34}, "notes_on_the_results": {"notes": ["No lower state came from starting with parallel or opposed spins."]}, "run_times": {"relaxation_and_ground_state": ["The learned potential PET-MAD, first guess at the structure, which DFT may not use (12 atoms): 12 s on 4 vCPUs (AMD EPYC).", "r²SCAN single point, 9 runs (12 atoms): from 11 s (160 k-points, light settings) to 32 s (160 k-points, spin-polarised, light settings) on 4 vCPUs (AMD EPYC), summing to 3.1 min.", "r²SCAN single point, 2 runs: 11 s (12 atoms, 480 k-points) and 16 s (24 atoms, 80 k-points, spin-polarised, light settings) on 16 vCPUs (AMD EPYC).", "r²SCAN relaxation, 2 runs (12 atoms): 11 s (192 k-points, 5 steps) and 17 s (480 k-points, 4 steps) on 16 vCPUs (AMD EPYC).", "r²SCAN single point with band energies (12 atoms, 240 k-points, bands at 193 k-points): 15 s on 16 vCPUs (AMD EPYC).", "r²SCAN single point with density of states (12 atoms, 135 k-points, 1,080-point k-mesh for the density of states): 11 s on 16 vCPUs (AMD EPYC).", "r²SCAN+SOC single point with density of states (12 atoms, 135 k-points, 1,080-point k-mesh for the density of states): 36 s on 16 vCPUs (AMD EPYC).", "Together these used 44 vCPU-minutes."]}}